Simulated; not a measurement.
{"formula": "Sr5FeMo4O15", "space_group": "P1", "property": "magnetic ground state among collinear orders", "method": {"name": "r²SCAN+U (U = 2.5 eV on Fe and 2.7 eV on Mo)", "program": "dft", "known_error": "On oxides and halides with a U in our tests, it told rightly whether a magnet has a net moment or is an antiferromagnet in 158 of 184, missed measured ordered moments by 0.3 μB on average, and gave an order to 10 of 11 that really have none. Its competing phases and elements may have used one too. Put on one zero, their energies agreed within 0.13 meV per atom in nine of ten, but about one magnetic run in fifty ended in another state."}, "notes": ["The moments are spins alone, and a site's is that within a sphere whose radius is about 0.4 of its atom's shortest bond. That holds only a third to three quarters of a 4d or 5d ion's spin.", "A label such as Mo4 counts that element's sites, in the structure's order.", "The gap in r²SCAN+U may be too narrow, but a U on Mo or W can also open a gap in a crystal that is really a metal.", "With a U, an order of the d orbitals can distort a crystal far more than it really does."], "caution": "Some of these results are doubtful; see the notes after them.", "structure": {"cell": {"a": 5.603, "b": 6.922, "c": 8.972, "alpha": 74.31, "beta": 71.9, "gamma": 89.58}, "sites": [["Sr", "1a", 0, 0, 0], ["Sr", "1a", 0.19, 0.7935, 0.6219], ["Sr", "1a", 0.4032, 0.6024, 0.2022], ["Sr", "1a", 0.6022, 0.3908, 0.8129], ["Sr", "1a", 0.7939, 0.1873, 0.4192], ["Fe", "1a", 0.5899, 0.8951, 0.8144], ["Mo", "1a", 0.0015, 0.4961, 0.0117], ["Mo", "1a", 0.2027, 0.2918, 0.6107], ["Mo", "1a", 0.396, 0.0948, 0.2111], ["Mo", "1a", 0.7965, 0.6952, 0.4115], ["O", "1a", 0.036, 0.5153, 0.4967], ["O", "1a", 0.0566, 0.9212, 0.2913], ["O", "1a", 0.0997, 0.3932, 0.8131], ["O", "1a", 0.2396, 0.3201, 0.0999], ["O", "1a", 0.2868, 0.7053, 0.9079], ["O", "1a", 0.2962, 0.1875, 0.4095], ["O", "1a", 0.3874, 0.0833, 0.7116], ["O", "1a", 0.5078, 0.9941, 0.0142], ["O", "1a", 0.5267, 0.4704, 0.5243], ["O", "1a", 0.5359, 0.8559, 0.3347], ["O", "1a", 0.7091, 0.7894, 0.6007], ["O", "1a", 0.7291, 0.2757, 0.1258], ["O", "1a", 0.7835, 0.6814, 0.9151], ["O", "1a", 0.8887, 0.6008, 0.2192], ["O", "1a", 0.8913, 0.1029, 0.7037]], "relaxed_in": "r²SCAN+U (U = 2.5 eV on Fe and 2.7 eV on Mo)", "starting_structure": "a calculated one from the Materials Project"}, "values": {"magnetic_order": "antiferromagnetic", "kind_of_order_is_decided_in_this_method": true, "net_moment_μB_per_formula_unit": 0.0, "site_moments_μB": {"Fe": [3.92, -3.92], "Mo4": [0.55, -0.55], "Mo3": [1.02, -1.02], "Mo1": [0.95, -0.95], "Mo2": [0.95, -0.95], "O10": [0.04, -0.04], "O8": [0.12, -0.12], "O14": [0.03, -0.03], "O7": [0.09, -0.09], "O13": [0.09, -0.09], "O5": [0.09, -0.09], "O15": [0.09, -0.09]}}, "ground_state": {"method": "r²SCAN+U", "program": "dft", "energy_above_hull_meV_per_atom": 11}, "notes_on_the_results": {"notes": ["By their coarse meshes of k-points, the list's energies can be several meV off.", "The runs in the list of orders had another structure, spin state or filling of the orbitals than the ground state, so their energies don't measure the coupling of its spins.", "The crystal's relaxation began in space group C2/m with 25 atoms in the primitive cell, and didn't keep that symmetry.", "Spins are opposed in all of the Fe–Mo2 pairs at 3.91 Å and in none of the Mo1–Mo3 pairs at 3.93 Å. The pairs that O bridges at over 140° are Fe–O–Mo at 3.91 to 4.05 Å (174 to 177°), 1/3 opposed; and Mo–O–Mo at 3.93 to 4.05 Å (157 to 179°), 5/9 opposed.", "This is the lowest state found from 29 collinear starts. The list's distances and energies, per Fe or Mo atom, are from rougher runs with fewer k-points, on one structure from earlier in the search, far from the final one. With the two compared states relaxed and with the full k-points, this state lies 85 meV per Fe or Mo atom below parallel spins. The list leaves out further states, from −76 up. In the list, the states at −52 and 0 are metals.", "Parallel spins gain 30 meV per Fe or Mo atom by a distortion that changes the crystal's symmetry, to which an opposed order led, and the comparison allows for that.", "The electrons with a U may settle in several states, and this is the lowest that a search found in this cell. The orbitals with a U have less symmetry than the starting structure, and the atoms were free to follow."]}}